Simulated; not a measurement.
{"formula": "TaCl3", "space_group": "C2/m", "property": "relaxed structure and ground state", "method": {"name": "PBE0", "program": "dft", "in_general": "The crystal is relaxed with density functional theory in a plane-wave PAW code, using PBE0, a hybrid functional with a quarter of exact exchange, with spin. DFT starts from a learned potential's guess (PET-MAD or PET-OMat) where that lies near the starting structure, and from the starting structure too where the guess goes far. A few collinear magnetic orders are tried wherever a moment survives, and the relaxation keeps the starting symmetry unless such an order lowers it. All this is at 0 K, for perfectly ordered crystals, without zero-point energy, spin–orbit coupling, a Hubbard U or long-range dispersion forces. Here r²SCAN relaxes each crystal first and searches its magnetic orders. PBE0 then relaxes it again on a coarser k-mesh, and its energy is corrected to the usual mesh by the change that r²SCAN shows between the two. In HSE06, where we tested it, that leaves an error of about 2 meV per atom in an insulator, and up to 20 in a metal. Where both functionals give a crystal no moments and a gap of over 0.15 eV, and r²SCAN shows that the coarser mesh displaces its structure, that is corrected in the same way.", "caveats": ["Here k is in the reciprocal axes of the conventional cell. PBE0 is meant for wide gaps. In our tests, those that it put under 5 eV were 0.5 eV too wide on average, though ZnO's and AgCl's were a little too narrow.", "We have no measured structure of TaCl₃. This layered one is hypothetical, and may not be the solid that was measured."]}, "values": {"volume_Å3_per_atom": 27.06, "density_g_per_cm3": 4.41, "formation_energy_eV_per_atom": -1.338, "band_gap_eV": 2.16, "least_direct_gap_eV": 2.16, "magnetic_order": "none"}, "structure": {"cell": {"a": 6.237, "b": 9.856, "c": 7.15, "beta": 99.94}, "sites": [["Ta", "4g", 0, 0.1317, 0], ["Cl", "4i", 0.2126, 0, 0.2477], ["Cl", "8j", 0.2127, 0.3297, 0.189]], "relaxed_in": "PBE0", "starting_structure": "a calculated one from the Alexandria database", "before_relaxation": {"space_group": "C2/m", "cell": {"a": 6.27, "b": 9.908, "c": 7.111, "beta": 105.27}, "sites": [["Ta", "4g", 0, 0.1333, 0], ["Cl", "4i", 0.2424, 0, 0.2536], ["Cl", "8j", 0.2338, 0.3306, 0.1957]]}}, "notes_on_the_results": {"notes": ["Relaxed TaCl₃: space group C2/m, 8 atoms in the primitive cell, 27.06 Å³ per atom, 4.41 g/cm³", "Neighbours: Ta has 6 Cl (2 at 2.40, 2 at 2.45 and 2 at 2.60 Å) and 1 Ta at 2.60 Å [TaCl₆ octahedron, angles 79 to 115°]. Cl1 has 2 Ta at 2.40 Å (65° apart). Cl2 has 2 Ta at 2.45 and 2.60 Å (101° apart).", "The strongest bonds, judged by their lengths, form layers, and the shortest contact between those is Cl–Cl at 4.31 Å.", "DFT ends in this structure both from the starting structure and from a learned potential's guess. Those two relaxations were in r²SCAN, from whose result PBE0 went on.", "Formation energy: −1.338 eV per atom, from bcc Ta (space group Im-3m) and Cl₂ molecules.", "Magnetism: no moments. No lower state with moments came from a search in r²SCAN, or from a start with high spins in PBE0.", "r²SCAN had relaxed the crystal to 24.41 Å³ per atom.", "Band gap (PBE0): 2.16 eV, direct, at the zone-boundary point k = (0, 1, 0). The conduction bands are as low at a point near k = (0.11, 1, 0.17), to within 0.01 eV. On this structure r²SCAN's gap is 0.68 eV, and direct. Here k is in the reciprocal axes of the conventional cell. PBE0 is meant for wide gaps. In our tests, those that it put under 5 eV were 0.5 eV too wide on average, though ZnO's and AgCl's were a little too narrow."]}, "run_times": {"this_calculation": ["The learned potential PET-MAD, first guess at the structure, which DFT may not use (8 atoms): 10 s on 4 vCPUs (AMD EPYC).", "r²SCAN single point, 8 runs (8 atoms): from 3 s (63 k-points, light settings) to 16 s (63 k-points, spin-polarised, light settings) on 4 vCPUs (AMD EPYC), summing to 74 s.", "r²SCAN relaxation, 2 runs (8 atoms): 5 s (192 k-points, 2 steps) and 10 s (100 k-points, 7 steps) on 16 vCPUs (AMD EPYC).", "r²SCAN relaxation, 2 runs (8 atoms, 48 k-points, 6 steps): 6 to 14 s each on 4 vCPUs (AMD EPYC).", "PBE0 single point, 3 runs (8 atoms): from 10 s (45 k-points) to 17 s (81 k-points) on 16 vCPUs (AMD EPYC), summing to 44 s.", "PBE0 single point, 2 runs (8 atoms, 45 k-points): 39 s and 72 s (spin-polarised) on 16 vCPUs (AMD EPYC).", "PBEsol+U single point (8 atoms, 18 k-points, spin-polarised): 4 s on 4 vCPUs (AMD EPYC).", "PBEsol+U search for the lowest filling of the orbitals (8 atoms, 18 k-points, spin-polarised, light settings): 67 s on 4 vCPUs (AMD EPYC).", "PBEsol+U single point (8 atoms, 18 k-points, spin-polarised): 5 s on 4 vCPUs (AMD EPYC).", "PBE0 relaxation, 2 runs (8 atoms, 45 k-points): 18 s (2 steps) and 87 s (11 steps) on 16 vCPUs (AMD EPYC).", "r²SCAN single point with band energies (8 atoms, 120 k-points, bands at 167 k-points): 23 s on 16 vCPUs (Intel Xeon).", "r²SCAN single point with band energies (8 atoms, 120 k-points, bands at 17 k-points): 7 s on 4 vCPUs (AMD EPYC).", "PBE0 single point with band energies (8 atoms, 81 k-points, bands at 2 k-points): 27 s on 16 vCPUs (AMD EPYC).", "Together these used 99 vCPU-minutes."]}}